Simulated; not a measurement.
{"formula": "Rb2TaCl4F2", "space_group": "C2/m", "property": "magnetic ordering temperature, exchange couplings and magnons", "method": {"name": "r²SCAN+rVV10 fit to collinear orders' energies, with a classical Monte Carlo", "program": "The DFT code and UppASD 6.0.2", "known_error": "On insulators in our tests, it came within a quarter of the measured ordering temperature for 8 of 17, and was mostly too high."}, "notes": ["The couplings are from the energies of collinear orders, with the relaxed crystal held. 16 runs were made, in cells of up to 36 atoms. The k-meshes have 12 to 24 points.", "The Curie–Weiss temperature is much rougher than an ordering temperature, and can have the wrong sign where couplings compete.", "A coupling's neighbours are the number of such pairs that an atom of its first site has, on average.", "With the same couplings, quantum spins S would have mean-field and Curie–Weiss temperatures (S + 1)/S times as large as these classical ones.", "The values leave out spin–orbit coupling.", "The remaining notes are on the crystal's structure and ground state.", "Without a U, the gap in r²SCAN+rVV10 of a compound with moments on an open d shell can be several times too narrow.", "The magnetic orders were compared without spin–orbit coupling, which is strong on Ta, and can change which is lowest.", "r²SCAN+rVV10 can choose the wrong magnetic order, or give one to a crystal that really has none."], "caution": "Some of these results are doubtful; see the notes after them.", "structure": {"cell": {"a": 8.958, "b": 10.061, "c": 6.73, "beta": 131.56}, "sites": [["Rb", "4g", 0, 0.2181, 0], ["Ta", "2c", 0, 0, 0.5], ["Cl", "4h", 0, 0.2432, 0.5], ["Cl", "4i", 0.2851, 0, 0.9775], ["F", "4i", 0.1674, 0, 0.4175]], "relaxed_in": "r²SCAN+rVV10", "starting_structure": "a calculated one, made by putting other elements into a structure from the Materials Project or the Crystallography Open Database and relaxing it with the learned potential PET-OMat"}, "values": {"neel_temperature_K": 8.6, "mean_field_temperature_K": 21, "curie_weiss_temperature_K": -21, "model_keeps_the_order": true, "magnon_bandwidth_meV": 11, "fastest_magnon_speed_km_per_s": 8.2, "mean_spins_with_what_they_induce_μB": {"Ta": 1.0}, "chief_couplings": [{"pair": "Ta–Ta", "distance_Å": 7.12, "neighbours": 4, "spins": "opposed", "J_meV": -1.35}]}, "ground_state": {"method": "r²SCAN+rVV10", "program": "dft", "energy_above_hull_meV_per_atom": 14, "magnetic_order": "antiferromagnetic"}, "notes_on_the_results": {"notes": ["They are fitted to E = −Σ J e·e over pairs of unit vectors, so a positive J favours parallel spins. There are 5 couplings, out to 9.0 Å, which take in those of longer bonds. Of the couplings, 4 are too small to tell from none, and taken as none. The fit misses the energies by 0.02 meV per spin, where those energies span 5.4 meV per spin.", "All of one atom's couplings add up to: Ta +5.38 meV. In such a sum each counts as positive where it favours this order. In the model, parallel spins lie 5.4 meV per spin above this order, with the structure held.", "In the model this order is stable against every small turn, so no spiral, canting or other order lies lower.", "In one direction its order has next to no stiffness, since its layers or chains are hardly coupled or since couplings cancel, and a lone layer or chain of such spins never quite orders. So the Monte Carlo's figure is only an estimate: the temperature at which the order spreads across the finite sample that was simulated, or across one of its layers. Whether and where the real crystal orders would depend on its anisotropy and on quantum fluctuations, which are left out.", "The magnons are from linear spin-wave theory without anisotropy. The long waves' speed in the slowest direction couldn't be settled."]}, "run_times": {"this_property": ["r²SCAN+rVV10 single point, 16 runs (spin-polarised): from 9 s (18 atoms, 24 k-points) to 29 s (36 atoms, 16 k-points) on 16 vCPUs (Intel Xeon), summing to 4.4 min.", "UppASD, classical Heisenberg Monte Carlo temperature scan with the model's ground state and spin waves (2 spins and 4 couplings per cell, supercells of some thousands of spins): 41 s on 16 vCPUs (AMD EPYC).", "Together these used 82 vCPU-minutes."]}}